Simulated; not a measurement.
{"formula": "KBePO4", "space_group": "Pna2_1", "property": "point defect", "of": {"defect": "Ba on K's site"}, "method": {"name": "r²SCAN supercell at one k-point, searched from several starting structures in PBEsol, corrected for its size, and set against HSE06's band edges", "program": "VASP 6.6.1, with our DFT code for the band edges and the permittivity, and pydefect 0.10.1 for the correction"}, "notes": ["Charges from +1 to −1 were calculated, in a supercell of 56 atoms whose images lie 9.7 Å apart. There, at one mean-value k-point, away from Γ, VASP relaxed eleven defect structures with PBEsol, and then, with r²SCAN, the best at each charge that the defect held. A relaxation stops, often at its first step in the second functional, once it is predicted to gain under 4 meV more in the first or 8 meV in the second, and that gain is counted. One that runs out of steps may have up to 50 meV left. The size correction (after Kumagai and Oba) uses a static permittivity of 6.0 to 7.0 by axis.", "The remaining notes are on the crystal's structure and ground state.", "The gap in r²SCAN is typically 20 to 30% too narrow, by our tests."], "caution": "Some of these results are doubtful; see the notes after them.", "values": {"host_band_gap_eV": 7.21, "stable_charges": [1, 0], "further_charges_may_be_stable": true, "transition_levels": [{"charges": "+1/0", "above_valence_band_eV": null, "below_conduction_band_eV": null}], "formation_energy_with_fermi_level_at_valence_band_top_eV": {"+1": -3.43, "0": null, "-1": 10.14}, "formation_energy_with_fermi_level_in_mid_gap_eV": 0.18, "growth_for_these_energies": {"favours_the_defect": "most", "chemical_potentials_from_elements_at_0_K_eV": {"Ba": -3.7, "K": -1.75}, "in_equilibrium_with": ["solid BeO from the Materials Project", "solid KP₁₅ from the Materials Project", "solid Ba₃(PO₄)₂ from the Materials Project", "solid BaBe₂(PO₄)₂ from the Materials Project"]}, "unpaired_electrons": {"+1": 0, "0": 1}}, "structure": {"cell": {"a": 8.342, "b": 8.503, "c": 4.93}, "sites": [["K", "4a", 0.0019, 0.2133, 0], ["Be", "4a", 0.1836, 0.4113, 0.5112], ["P", "4a", 0.191, 0.5813, 0.0126], ["O", "4a", 0.009, 0.5914, 0.0126], ["O", "4a", 0.241, 0.2388, 0.6096], ["O", "4a", 0.2474, 0.043, 0.2255], ["O", "4a", 0.2486, 0.4513, 0.2085]], "relaxed_in": "r²SCAN", "starting_structure": "a measured one from the Crystallography Open Database"}, "ground_state": {"method": "r²SCAN", "program": "our DFT code", "energy_above_hull_meV_per_atom": 0, "magnetic_order": "none"}, "notes_on_the_results": {"notes": ["Aligned by the mean electrostatic potential, HSE06's valence-band top lies 0.86 eV below r²SCAN's, and its conduction-band bottom 0.28 eV above r²SCAN's, whose gap is 6.08 eV with the supercell's settings. Unless it is said below, a deep level stays put while those edges move, so its depth changes by that edge's shift.", "It isn't known whether the defect can turn negative.", "At a charge of +1, it has 11 O at 2.72 to 3.28 Å and 1 Be at 3.36 Å, where K had 11 O at 2.73 to 3.37 Å and 1 Be at 3.31 Å. At a charge of 0 the defect has the localised electron. 31% of its orbital is on one P, with 56% in all on three O nearby. The P's 4 bonds to O, of 1.53 Å, lengthen by between 0.05 and 0.20 Å. The P moves 0.27 Å relative to those neighbours.", "At a charge of −1 it or the atoms near it can rearrange, but the best such structure that was found misses being stable by 0.45 eV where it comes nearest: it has 8 O at 2.50 to 3.39 Å and 1 Be at 3.50 Å, where K had 10 O at 2.73 to 3.30 Å and 1 Be at 3.31 Å (of which 2 O are now 3.17 to 3.64 Å away).", "The following capture's numbers are only for information, and aren't settled, since the energy of one of its two charges isn't. At a charge of 0 the defect can capture a hole from the valence-band top, which frees 5.91 eV. The atoms then move, by 4.7 amu^½ Å in mass-weighted distance, and give 3.46 eV to phonons, so the emission peaks at 2.45 eV. Of that relaxation, 0.48 eV is the correction for the cell's size, mostly for the ions' polarisation beyond it. The motion and its forces are only those within the cell. By the forces that set off that motion, the phonons' mean energy is 65 meV, and so the Huang–Rhys factor is 53. That makes the band 1.12 eV wide at half its height in the cold, and 1.21 eV at 300 K. The two states' parabolas cross 0.43 eV up, which is the classical barrier to capture without light. Any error in HSE06's gap passes into these energies.", "At a charge of −1 the extra electrons spread widely from each of the search's usual starting structures that settled in PBEsol, whose conduction band lies too low. So four distorted starting structures were relaxed again at a k-point where that band lies 0.74 eV higher. The lowest structure that kept those electrons localised was relaxed in r²SCAN at the usual k-point, and kept them there too.", "At a charge of 0 the electron is loosely trapped. In our tests such ones came out up to 1.1 eV deeper than in HSE06, so that charge's energy and levels aren't settled.", "These numbers aren't settled, and are only for information. With the Fermi level at the valence-band top, the formation energy came out at 2.48 eV at a charge of 0. A localised carrier's energy is from an orbital of the distorted cell without it, and moves with its band edge from r²SCAN to HSE06. Counted from the valence-band top, the runs put the level (+1/0) at 5.91 eV.", "O₂ is taken as no richer than at 1000 K and 1 bar, and all else is at 0 K. With the Fermi level less than 3.43 eV above the valence-band top its energy is below zero, so it would form until it had pushed the Fermi level back.", "Only the nearest neighbours are listed, so longer bonds may be left out. HSE06 often makes so wide a gap too narrow, by a few tenths of an eV or, in the widest, by over 2 eV, so levels may lie further from one edge or both than is given, and one just inside the true gap may be missed. The edges' error also passes into the formation energies of charged states, and of those with a shallow or localised carrier."], "on_the_method": {"known_error": "Twenty donors' levels were 0.15 eV from measured ones on average, but the seven deeper than 0.1 eV were 0.4 off and the worst 1.4; formation energies were 0.5 eV off for Schottky and Frenkel pairs, nearly all in halides, and a like calculation of neutral oxygen vacancies was 0.8 eV off."}}, "run_times": {"this_property": ["Our DFT code, r²SCAN single point (28 atoms, 24 k-points): 12 s on 4 vCPUs (AMD EPYC).", "Our DFT code, HSE06 single point (28 atoms, 16 k-points): 62 s on 16 vCPUs (AMD EPYC).", "Our DFT code, r²SCAN single point with band energies (28 atoms, 54 k-points, bands at 4 k-points): 21 s on 4 vCPUs (AMD EPYC).", "Our DFT code, r²SCAN DFPT Γ-point phonons, permittivity and Born charges with their ground state (28 atoms, 24 k-points, further k-points of its own for the field's response): 67 s on 16 vCPUs (AMD EPYC).", "pydefect, finite-size charge corrections, 21 runs: 2 to 3 s each on 4 vCPUs (AMD EPYC), summing to 50 s.", "Its runs, timed or not, include those on the perfect crystal, and any on an element, but not those behind its hull of competing phases."]}}